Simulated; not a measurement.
{"formula": "Ru2CuAl3", "space_group": "Cmmm", "property": "optical response and colour of a metal", "method": {"name": "r²SCAN", "program": "dft", "known_error": "In our tests on 21 metals, its reflectance near 633 nm missed the measured one by 4 percentage points in the median, but by 19 to 28 in copper, TiN and AuAl₂, and in an earlier test by 38 in VN."}, "notes": ["The spectrum is that of independent particles, without local fields or spin–orbit coupling. The free electrons' damping isn't calculated, but taken as 0.1 eV. The transitions between bands are smeared by 0.1 eV, and their lifetimes, which would smooth peaks and dips, are left out.", "A reflectance is a flat surface's at normal incidence, and the colour is that of its mirror reflection in daylight. They and ε are means over polarisations. The film is free-standing and has that mean ε, and the sunlight is AM1.5G. The sphere is far smaller than the wavelength, and a value for a range is a mean over photon energy.", "The lowest plasmon is taken as the first energy at which ε₁ rises through zero with an ε₂ under 2, or under 5 if that zero is sharp. The strongest peak of energy loss can lie far higher. Over 8 eV ε₁ often grazes zero, so the plasmon can be many eV wide, and another zero could have counted. Its energy hasn't been tested against measurement."], "structure": {"cell": {"a": 4.127, "b": 12.504, "c": 3.049}, "sites": [["Ru", "4i", 0, 0.3411, 0], ["Cu", "2a", 0, 0, 0], ["Al", "2c", 0.5, 0, 0.5], ["Al", "4j", 0, 0.1737, 0.5]], "relaxed_in": "r²SCAN", "starting_structure": "a calculated one from the Alexandria database"}, "values": {"unscreened_plasma_energy_of_free_electrons_eV": 4.47, "least_unscreened_plasma_energy_over_polarisations_eV": 4.1, "polarisation_of_plasmon_and_onset": "along a", "lowest_plasmon_eV": 20.93, "interband_onset_eV": null, "reflectance_percent": {"450 nm": 41, "550 nm": 48, "633 nm": 52, "650 nm": 53}, "permittivity_at_633_nm": {"ε1": 2.3, "ε2": 18}, "interband_ε2": {"0.5 eV": 22, "0.75 eV": 22, "1 eV": 24, "1.25 eV": 25, "1.5 eV": 19, "2 eV": 17, "3 eV": 11, "5 eV": 7.3}, "colour_CIELAB": {"L*": 75, "a*": -1, "b*": 8, "C*": 8}, "sunlight_absorbed_by_an_opaque_piece_percent": 47, "daylight_through_a_10_nm_film_percent": 28, "width_of_hyperbolic_range_eV": 0.0, "absorption_of_a_small_sphere_in_water_um2_per_um3": {"400 to 700 nm": 18, "700 to 1350 nm": 5.5}, "mean_interband_ε2_from_800_to_2500_nm": 23}, "ground_state": {"method": "r²SCAN", "program": "dft", "energy_above_hull_meV_per_atom": 0, "magnetic_order": "none"}, "notes_on_the_results": {"notes": ["The free electrons' plasma energy is 4.47 eV (4.8 along a, 4.5 along b and 4.1 along c). The plasmon is given for light polarised along a, where the crystal conducts best. That polarisation's ε₁ first rises through zero at 2.11 eV, but with an ε₂ of 12 that is too damped to count as a plasmon. The lowest zero that is sharp, or has little loss, is the plasmon at 20.93 eV.", "Up to 8 eV, the mean ε₂ of the transitions between bands has local peaks of 25 at 1.2 eV and 10 at 6.4 eV. For light polarised along a, the ε₂ of the transitions between bands is already over 1 at 0.3 eV, the lowest energy that is looked at, so no onset is given. A clear window, in which it stays under 1 just above the plasmon, is looked for only where the plasmon lies under 5 eV.", "At 633 nm, by axis, ε is −2.6 + 12i along a, −2.6 + 13i along b and 12 + 27i along c. Depending on the polarisation, it reflects 50% along a, 51% along b and 54% along c, a contrast of 4 points.", "The absorption of a small sphere of it in water has no strong, clear peak between 0.5 and 5 eV, but rises to 40 μm² per μm³ by 5 eV. The sphere's plasmon needs ε₁ near −3.5 and a small ε₂.", "From 0.84 eV to 2.24 eV, ε₁ is negative for one polarisation and positive for another, and that is the widest of several such stretches. But to count as hyperbolic it has to be larger in size than ε₂ in both, and no such range is 0.05 eV wide. Within that stretch it comes nearest at 1.52 eV, where ε is −9.4 + 22i along a, −5.8 + 23i along b and 15 + 12i along c."]}, "run_times": {"this_property": ["r²SCAN single point with independent-particle optics (6 atoms, 756 k-points, 36 empty bands, k·p interpolation between the k-points): 6.2 min on 4 vCPUs (AMD EPYC)."]}}